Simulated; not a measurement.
{"formula": "TiTa2O6", "space_group": "P4_2/mnm", "property": "band gap", "method": {"name": "HSE06, without phonons or spin–orbit coupling, but for the values that name the coupling", "program": "dft", "known_error": "In our tests on seven magnetic oxides of Ti or V, HSE06's gap was 0.9 to 2.2 eV wider than the measured one."}, "notes": ["Whether the gap is direct is judged in the zone of the magnetic cell, which is twice as large as the crystal's primitive cell and folds its bands.", "HSE06 can hold up moments and open a false gap in a compound that is really a metal, as many with one d electron or a mixed valence are.", "That is with the moments along c, and is only an estimate, since a magnet's band edges may be other states in the two methods.", "The remaining notes are on the crystal's structure and ground state.", "r²SCAN+U can choose the wrong magnetic order, or give one to a crystal that really has none.", "A U can give moments to a compound with one d electron that really has none, as it does the metal SrVO₃, and VO₂, whose ions really pair."], "values": {"band_gap_eV": 0.94, "gap_type": "direct", "least_direct_gap_eV": 0.94, "band_gap_with_spin_orbit_eV": 0.94, "sizes_of_the_largest_moments_within_atomic_spheres_μB": {"Ti": 1.16}}, "structure": {"cell": {"a": 4.814, "c": 9.145}, "sites": [["Ti", "2a", 0, 0, 0], ["Ta", "4e", 0, 0, 0.3292], ["O", "4f", 0.3139, 0.3139, 0], ["O", "8j", 0.2924, 0.2924, 0.3227]], "relaxed_in": "r²SCAN+U (U = 1.4 eV on Ti)", "starting_structure": "a calculated one from the Alexandria database"}, "ground_state": {"method": "r²SCAN+U", "program": "dft", "energy_above_hull_meV_per_atom": 18, "band_gap_eV": 0.43, "band_gap_with_spin_orbit_eV": 0.43, "magnetic_order": "antiferromagnetic"}, "notes_on_the_results": {"notes": ["Spin–orbit coupling doesn't change the gap in r²SCAN+U on this structure, and so is taken not to change HSE06's."]}, "run_times": {"this_property": ["HSE06 single point with band energies, 2 runs (36 atoms, 45 k-points, bands at 5 k-points, spin-polarised): 5.9 to 6.0 min each on 32 vCPUs (AMD EPYC).", "PBEsol+U single point, 2 runs (36 atoms, 12 k-points, spin-polarised): 57 to 76 s each on 4 vCPUs.", "PBEsol+U search for the lowest filling of the orbitals (36 atoms, 12 k-points, spin-polarised, light settings): 5.4 min on 4 vCPUs (AMD EPYC).", "Together these used 6.9 vCPU-hours."]}}